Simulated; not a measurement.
{"formula": "Sr6Ag2Ga", "space_group": "Fmmm", "property": "electric field gradients and quadrupole couplings", "method": {"name": "r²SCAN", "program": "dft", "known_error": "In our tests on 74 crystals, 83 quadrupole couplings of various elements lay typically 10% from the measured ones, and within 25% four times in five, though small ones can be far off."}, "notes": ["The gradients are for atoms at rest. Vzz is the tensor's principal value of largest size. A coupling is the size of eQVzz/h, for the isotope's tabulated quadrupole moment Q (Stone, IAEA, INDC(NDS)-0833, 2021). A site's number counts its element's sites in the structure's order."], "caution": "Some of these results are doubtful; see the notes after them.", "values": {"sites": {"Sr1": {"Vzz_1e21_V_per_m2": -1.8, "asymmetry": 0.52, "isotope": "87Sr", "quadrupole_coupling_size_MHz": 13.3, "highest_NQR_line_MHz": 2.17}, "Sr2": {"Vzz_1e21_V_per_m2": -1.29, "asymmetry": 0.15, "isotope": "87Sr", "quadrupole_coupling_size_MHz": 9.53, "highest_NQR_line_MHz": 1.59}, "Ag": {"Vzz_1e21_V_per_m2": -1.1, "asymmetry": 0.76}, "Ga": {"Vzz_1e21_V_per_m2": -0.68, "asymmetry": 0.57, "Vzz_axis": "along c", "isotope": "69Ga", "quadrupole_coupling_size_MHz": 2.83, "highest_NQR_line_MHz": 1.49}}}, "structure": {"cell": {"a": 5.586, "b": 14.483, "c": 16.776}, "sites": [["Sr", "8h", 0, 0.3705, 0], ["Sr", "16m", 0, 0.1298, 0.1656], ["Ag", "8i", 0, 0, 0.3353], ["Ga", "4a", 0, 0, 0]], "relaxed_in": "r²SCAN", "starting_structure": "a calculated one from the Alexandria database"}, "ground_state": {"method": "r²SCAN", "program": "dft", "energy_above_hull_meV_per_atom": 27, "magnetic_order": "none"}, "notes_on_the_results": {"notes": ["By Löwdin's projections, Ga's p orbital along the axis of Vzz holds 0.85 electrons, and the two across it 0.85 each on average. These counts move charge from anions to cations, so they compare only between sites with like neighbours, and to about 0.03 electron. In our tests an imbalance of under 0.2 electron followed the gradient poorly.", "At Sr1, Sr2 and Ag, a coarser mesh of k-points may change the gradient by up to a quarter, or by 0.04 × 10²¹ V/m² where it is small."]}, "run_times": {"this_property": ["r²SCAN single point with electric field gradients, 2 runs (9 atoms): 19 s (648 k-points) and 26 s (1,280 k-points) on 16 vCPUs (AMD EPYC).", "r²SCAN single point (9 atoms, 324 k-points): 46 s on 4 vCPUs (AMD EPYC).", "Together these used 15 vCPU-minutes."]}}